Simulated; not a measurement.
{"subject": "Diffusion of Co along the coincidence interface of Ru(0001) with two sheets of graphene", "series": ["Solutes and the host's own atoms diffusing along the coincidence interface of Ru(0001) with two sheets of graphene, in which the moving element changes", "Diffusion of Co along interfaces of Ru (hcp), in which the liner or cap changes"], "method": "Plane-wave PAW r²SCAN+rVV10, at a cutoff of 510 eV, with no spin–orbit coupling, zero-point energy, tunnelling or entropy. The periodic cell has 155 sites and one defect, 9.7 Å from its images. Its size is fixed, as are the atoms at its second interface, 15.4 Å away through the Ru and 6.3 Å on the other side. The sheets were kept from sliding as a whole. The perfect crystal's cell has 96 sites, and meshes that are about as dense. A learned potential proposed the defect's forms and the hops between them, some of several atoms at once, from 4.5 Å into the Ru, where heights are negative, to 1.0 Å beyond the interface. The guest wasn't tried on the sites of the C or inside that, where it may lie lower. An optimiser of ours then relaxed on r²SCAN+rVV10's forces the forms that might be lowest, and the forms and saddles of the lowest routes, aiming at 0.03 eV/Å, on 6 k-points and with a Gaussian smearing of 0.25 eV. For some lesser hop it found only a path that stays under the route's top, and no saddle. Hops in which atoms pass from site to site in a ring round the cell were left out. Each relaxed hop was traced from end to end, in steps that move no atom by more than about 1 Å, so a short one may have no points but its ends and its top. No frequencies were calculated. Each energy is a single point on 31 k-points, with a search for lower electronic states, extrapolated from a smearing of 0.15 eV. There the program solves a few k-points and interpolates to the rest, and the search's trials take a coarser mesh. The other methods are such single points on r²SCAN+rVV10's deciding structures, on 31 k-points, scaled to their own volume of Ru: rev-vdW-DF2 (390 eV, lengths × 1.0054) and RPBE+D4 (390 eV, lengths × 1.0022). Lengths, charges and moments are r²SCAN+rVV10's. A route is a chain of hops that carries Co on without end, at least partly along the named direction, and its migration barrier is its highest point over that defect's lowest form. A guest and its vacancy or extra atom travel together, within about half the cell's width, so routes on which they part are left out. Each activation energy counts from the lowest state in its own cell, so where the interface binds the mover it can have a higher one than the crystal and still carry more. An activation energy adds the cost of forming that defect from the lowest state of Co in the same cell, with the host's atoms taken from or given to the perfect crystal.", "known_errors": "In random cases without a gap, a second search, twice as hard and on another potential, changed the easiest direction's value by 0.03 eV on average (2% of the mean value), and by over 0.1 eV in 4 of 32, and the other direction's by 0.02 eV on average (1% of the mean value), and by over 0.1 eV in 3 of 32. In tests, mostly of metals' grain boundaries, a new search in a cell of about twice the area changed the easiest direction's value by 0.15 eV on average (8% of the mean value), and by over 0.1 eV in 7 of 12, and the other direction's by 0.13 eV on average (6% of the mean value), and by over 0.1 eV in 3 of 11. One ordered boundary or interface at 0 K isn't a real one, which is more disordered and has many routes.", "lab_check": "This sort missed its lab check, of activation energies along wires' interfaces. Differences between liners or caps were off by 0.39 eV, or 128% of their measured size. Real liners and caps are often amorphous, and ours are crystals.", "clean_interface": {"method": "r²SCAN+rVV10", "surface_cells_of_wire_and_partner": [13, 16], "angle_between_their_shortest_lattice_vectors_deg": 13.9, "wire_strain_percent": 0, "partner_principal_strains_percent": [-1.0, -1.0], "wire_thickness_A": 15.4, "partner_thickness_A": 6.3, "wire_atoms_in_a_full_layer": 13, "wire_atoms_added_at_the_interface": 0, "wires_outer_layers": [{"atoms": 13, "spacing_from_the_partners_first_layer_A": 2.46}], "pairs_across_the_interface": {"Ru-C": {"shortest_A": 2.22, "within_2.66_A": {"pairs_per_nm2": 19.5, "mean_A": 2.38}}}, "work_of_separation_J_m2": 0.72, "work_of_parting_one_layer_within_the_wire_J_m2": 6.76, "found_by": "learned potentials' searches over translations and the number of the wire's atoms, with the lowest forms relaxed in r²SCAN+rVV10. The orientation and termination were chosen, and the interface was kept sharp."}, "doubts": ["Some of these results are doubtful; see the notes after them."], "in_the_perfect_crystal": [{"defect": "Co on a site", "searched": {"PET-OMAT": {"starts": 5, "forms": 1}, "r²SCAN+rVV10": {"forms": 1}}, "forms": [{"form": "A", "Co": {"neighbours_A": {"Ru": [2.62, 2.62, 2.62, 2.62, 2.62, 2.62, 2.69, 2.69, 2.69, 2.69, 2.69, 2.69]}, "next_atom_beyond_those_A": 3.77, "Voronoi_volume_A3": 13.2, "from_the_nearest_Ru_site_A": 0.0, "Bader_charge_e": 0.18, "moment_muB": 1.48}, "over_the_lowest_form_eV": {"r²SCAN+rVV10": 0.0}}], "lowest_form_over_the_lowest_state_of_Co_here_eV": {"r²SCAN+rVV10": 0.0, "rev-vdW-DF2": 0.0, "RPBE+D4": 0.0}}, {"defect": "Co in place of Ru, with one Ru vacancy", "searched": {"PET-OMAT": {"starts": 40, "forms": 13, "paths": 38}, "r²SCAN+rVV10": {"forms": 10, "paths": 3, "further_tops_looked_at": 1}}, "forms": [{"form": "A", "Co": {"neighbours_A": {"Ru": [2.59, 2.6, 2.63, 2.63, 2.63, 2.63, 2.64, 2.68, 2.68, 2.7, 2.7]}, "next_atom_beyond_those_A": 3.75, "Voronoi_volume_A3": 14.1, "from_the_nearest_Ru_site_A": 0.02, "Bader_charge_e": 0.21, "moment_muB": 1.69}, "emptiest_Ru_site_before_it_was_emptied": {"neighbours_A": {"Ru": [2.63, 2.63, 2.63, 2.63, 2.63, 2.63, 2.7, 2.7, 2.7, 2.7, 2.7, 2.7]}, "next_atom_beyond_those_A": 3.77, "Voronoi_volume_A3": 13.4}, "nearest_atom_to_that_site_now_A": 2.58, "Co_to_that_A": 2.62, "over_the_lowest_form_eV": {"r²SCAN+rVV10": 0.0}}, {"form": "B", "Co": {"neighbours_A": {"Ru": [2.61, 2.61, 2.61, 2.61, 2.61, 2.61, 2.68, 2.68, 2.68, 2.68, 2.68, 2.68]}, "next_atom_beyond_those_A": 3.76, "Voronoi_volume_A3": 13.0, "from_the_nearest_Ru_site_A": 0.01, "Bader_charge_e": 0.16, "moment_muB": 1.37}, "emptiest_Ru_site_before_it_was_emptied": {"neighbours_A": {"Ru": [2.63, 2.63, 2.63, 2.63, 2.63, 2.63, 2.7, 2.7, 2.7, 2.7, 2.7, 2.7]}, "next_atom_beyond_those_A": 3.77, "Voronoi_volume_A3": 13.4}, "nearest_atom_to_that_site_now_A": 2.58, "Co_to_that_A": 4.26, "over_the_lowest_form_eV": {"r²SCAN+rVV10": 0.04}}, {"form": "C", "Co": {"neighbours_A": {"Ru": [2.61, 2.61, 2.62, 2.62, 2.62, 2.62, 2.66, 2.68, 2.69, 2.69, 2.73]}, "next_atom_beyond_those_A": 3.74, "Voronoi_volume_A3": 14.1, "from_the_nearest_Ru_site_A": 0.01, "Bader_charge_e": 0.19, "moment_muB": 1.63}, "emptiest_Ru_site_before_it_was_emptied": {"neighbours_A": {"Ru": [2.63, 2.63, 2.63, 2.63, 2.63, 2.63, 2.7, 2.7, 2.7, 2.7, 2.7, 2.7]}, "next_atom_beyond_those_A": 3.77, "Voronoi_volume_A3": 13.4}, "nearest_atom_to_that_site_now_A": 2.59, "Co_to_that_A": 2.69, "over_the_lowest_form_eV": {"r²SCAN+rVV10": 0.05}}], "lowest_form_over_the_lowest_state_of_Co_here_eV": {"r²SCAN+rVV10": 2.94, "rev-vdW-DF2": 2.86, "RPBE+D4": 3.25}, "main_hops": [{"hop": 1, "between_forms": ["C", "C"], "atoms_that_move_A": [["Co", 2.68]], "Co_at_the_top": {"neighbours_A": {"Ru": [2.34, 2.4, 2.4, 2.5, 2.82, 2.82, 2.82, 2.82]}, "next_atom_beyond_those_A": 3.47, "Voronoi_volume_A3": 16.4, "Bader_charge_e": 0.36, "moment_muB": 1.99}, "top_over_its_two_ends_eV": {"r²SCAN+rVV10": [1.48, 1.48]}, "top_over_the_lowest_form_eV": {"r²SCAN+rVV10": 1.52}}, {"hop": 2, "between_forms": ["C", "C"], "atoms_that_move_A": [["Ru", 2.65]], "Ru_at_the_top": {"neighbours_A": {"Co": [2.34], "Ru": [2.45, 2.45, 2.58, 2.75, 2.75, 2.76, 2.76]}, "next_atom_beyond_those_A": 3.39, "Voronoi_volume_A3": 16.4, "Bader_charge_e": 0.07, "moment_muB": 0.68}, "top_over_its_two_ends_eV": {"r²SCAN+rVV10": [2.03, 2.03]}, "top_over_the_lowest_form_eV": {"r²SCAN+rVV10": 2.07}}, {"hop": 3, "between_forms": ["A", "C"], "atoms_that_move_A": [["Ru", 2.54]], "Ru_at_the_top": {"neighbours_A": {"Co": [2.38], "Ru": [2.42, 2.46, 2.52]}, "next_atom_beyond_those_A": 2.83, "Voronoi_volume_A3": 17.0, "Bader_charge_e": 0.07, "moment_muB": 1.01}, "top_over_its_two_ends_eV": {"r²SCAN+rVV10": [2.09, 2.04]}, "top_over_the_lowest_form_eV": {"r²SCAN+rVV10": 2.09}}], "lowest_route_in_any_direction": {"hops_in_a_repeat": 5, "repeat_A": 2.7, "highest_hop": 3, "migration_barrier_eV": {"r²SCAN+rVV10": 2.09, "rev-vdW-DF2": 2.04, "RPBE+D4": 2.07}}}, {"defect": "Co as an interstitial, or on a site beside an interstitial Ru atom", "not_calculated": "The learned potential put this defect's forms, and any routes that it found, over 1 eV above another's."}], "at_the_interface": [{"defect": "Co on a site", "searched": {"PET-OMAT": {"starts": 26, "forms": 11}, "r²SCAN+rVV10": {"forms": 4}}, "forms": [{"form": "A", "Co": {"height_A": -1.33, "neighbours_A": {"Ru": [2.5, 2.5, 2.51, 2.66, 2.67, 2.67, 2.68, 2.69, 2.69]}, "next_atom_beyond_those_A": 3.02, "Voronoi_volume_A3": 14.3, "from_the_nearest_Ru_site_A": 0.07, "Bader_charge_e": 0.24, "moment_muB": 1.82}, "over_the_lowest_form_eV": {"r²SCAN+rVV10": 0.0}}], "lowest_form_over_the_lowest_state_of_Co_here_eV": {"r²SCAN+rVV10": 0.0, "rev-vdW-DF2": 0.0, "RPBE+D4": 0.0}}, {"defect": "Co in place of Ru, with one Ru vacancy", "searched": {"PET-OMAT": {"starts": 240, "forms": 208, "paths": 266}, "r²SCAN+rVV10": {"forms": 29, "paths": 11, "further_tops_looked_at": 15}}, "forms": [{"form": "A", "Co": {"height_A": -1.34, "neighbours_A": {"Ru": [2.48, 2.5, 2.5, 2.66, 2.67, 2.71, 2.72, 2.76], "C": [3.02, 3.04]}, "next_atom_beyond_those_A": 3.17, "Voronoi_volume_A3": 15.7, "from_the_nearest_Ru_site_A": 0.1, "Bader_charge_e": 0.27, "moment_muB": 1.95}, "emptiest_Ru_site_before_it_was_emptied": {"height_A": -1.26, "neighbours_A": {"Ru": [2.54, 2.54, 2.56, 2.67, 2.67, 2.7, 2.7, 2.7, 2.7], "C": [2.87, 2.95, 3.12]}, "next_atom_beyond_those_A": 3.19, "Voronoi_volume_A3": 14.4}, "nearest_atom_to_that_site_now_A": 2.5, "Co_to_that_A": 2.64, "over_the_lowest_form_eV": {"r²SCAN+rVV10": 0.0}}, {"form": "B", "Co": {"height_A": -1.34, "neighbours_A": {"Ru": [2.47, 2.5, 2.51, 2.64, 2.68, 2.68, 2.69, 2.71, 2.72], "C": [2.99, 3.08]}, "next_atom_beyond_those_A": 3.12, "Voronoi_volume_A3": 14.3, "from_the_nearest_Ru_site_A": 0.09, "Bader_charge_e": 0.27, "moment_muB": 1.85}, "emptiest_Ru_site_before_it_was_emptied": {"height_A": -1.18, "neighbours_A": {"C": [2.34, 2.4, 2.82, 2.95], "Ru": [2.6, 2.61, 2.62, 2.68, 2.69, 2.69, 2.7, 2.7, 2.74]}, "next_atom_beyond_those_A": 3.08, "Voronoi_volume_A3": 13.1}, "nearest_atom_to_that_site_now_A": 2.47, "Co_to_that_A": 4.75, "over_the_lowest_form_eV": {"r²SCAN+rVV10": 0.03}}, {"form": "C", "Co": {"height_A": -1.33, "neighbours_A": {"Ru": [2.48, 2.49, 2.52, 2.63, 2.66, 2.67, 2.68, 2.71, 2.72], "C": [2.99, 3.07]}, "next_atom_beyond_those_A": 3.14, "Voronoi_volume_A3": 14.2, "from_the_nearest_Ru_site_A": 0.09, "Bader_charge_e": 0.26, "moment_muB": 1.84}, "emptiest_Ru_site_before_it_was_emptied": {"height_A": -1.24, "neighbours_A": {"C": [2.28, 2.53, 2.84, 2.93], "Ru": [2.56, 2.58, 2.58, 2.68, 2.69, 2.7, 2.7, 2.7, 2.74]}, "next_atom_beyond_those_A": 3.08, "Voronoi_volume_A3": 13.1}, "nearest_atom_to_that_site_now_A": 2.45, "Co_to_that_A": 4.76, "over_the_lowest_form_eV": {"r²SCAN+rVV10": 0.06}}, {"form": "D", "Co": {"height_A": -1.25, "neighbours_A": {"C": [2.33, 2.51, 2.9, 2.93], "Ru": [2.53, 2.54, 2.58, 2.64, 2.65, 2.72, 2.73, 2.76]}, "next_atom_beyond_those_A": 3.04, "Voronoi_volume_A3": 14.1, "from_the_nearest_Ru_site_A": 0.03, "Bader_charge_e": 0.29, "moment_muB": 1.7}, "emptiest_Ru_site_before_it_was_emptied": {"height_A": -1.24, "neighbours_A": {"C": [2.28, 2.53, 2.84, 2.93], "Ru": [2.56, 2.58, 2.58, 2.68, 2.69, 2.7, 2.7, 2.7, 2.74]}, "next_atom_beyond_those_A": 3.08, "Voronoi_volume_A3": 13.1}, "nearest_atom_to_that_site_now_A": 2.44, "Co_to_that_A": 2.67, "over_the_lowest_form_eV": {"r²SCAN+rVV10": 0.2}}, {"form": "E", "Co": {"height_A": -1.26, "neighbours_A": {"C": [2.35, 2.56, 2.88, 2.88], "Ru": [2.54, 2.54, 2.55, 2.67, 2.7, 2.71, 2.71, 2.72]}, "next_atom_beyond_those_A": 3.11, "Voronoi_volume_A3": 14.2, "from_the_nearest_Ru_site_A": 0.03, "Bader_charge_e": 0.3, "moment_muB": 1.75}, "emptiest_Ru_site_before_it_was_emptied": {"height_A": -1.22, "neighbours_A": {"C": [2.42, 2.67, 2.86, 3.04, 3.11], "Ru": [2.57, 2.57, 2.59, 2.69, 2.69, 2.7, 2.7, 2.7, 2.7]}, "next_atom_beyond_those_A": 3.38, "Voronoi_volume_A3": 13.5}, "nearest_atom_to_that_site_now_A": 2.53, "Co_to_that_A": 2.68, "over_the_lowest_form_eV": {"r²SCAN+rVV10": 0.24}}, {"form": "F", "Co": {"height_A": -1.28, "neighbours_A": {"C": [2.39, 2.67, 2.87, 2.94], "Ru": [2.53, 2.53, 2.54, 2.64, 2.67, 2.7, 2.72, 2.72]}, "next_atom_beyond_those_A": 3.12, "Voronoi_volume_A3": 14.2, "from_the_nearest_Ru_site_A": 0.06, "Bader_charge_e": 0.29, "moment_muB": 1.75}, "emptiest_Ru_site_before_it_was_emptied": {"height_A": -1.24, "neighbours_A": {"C": [2.28, 2.53, 2.84, 2.93], "Ru": [2.56, 2.58, 2.58, 2.68, 2.69, 2.7, 2.7, 2.7, 2.74]}, "next_atom_beyond_those_A": 3.08, "Voronoi_volume_A3": 13.1}, "nearest_atom_to_that_site_now_A": 2.46, "Co_to_that_A": 2.66, "over_the_lowest_form_eV": {"r²SCAN+rVV10": 0.25}}, {"form": "G", "Co": {"height_A": -1.28, "neighbours_A": {"C": [2.43, 2.66, 2.91, 2.98], "Ru": [2.53, 2.53, 2.55, 2.64, 2.66, 2.7, 2.71, 2.72]}, "next_atom_beyond_those_A": 3.22, "Voronoi_volume_A3": 14.2, "from_the_nearest_Ru_site_A": 0.05, "Bader_charge_e": 0.28, "moment_muB": 1.77}, "emptiest_Ru_site_before_it_was_emptied": {"height_A": -1.18, "neighbours_A": {"C": [2.34, 2.4, 2.82, 2.95], "Ru": [2.6, 2.61, 2.62, 2.68, 2.69, 2.69, 2.7, 2.7, 2.74]}, "next_atom_beyond_those_A": 3.08, "Voronoi_volume_A3": 13.1}, "nearest_atom_to_that_site_now_A": 2.5, "Co_to_that_A": 2.72, "over_the_lowest_form_eV": {"r²SCAN+rVV10": 0.26}}], "lowest_form_over_the_lowest_state_of_Co_here_eV": {"r²SCAN+rVV10": 1.14, "rev-vdW-DF2": 1.15, "RPBE+D4": 1.36}, "main_hops": [{"hop": 1, "between_forms": ["F", "D"], "atoms_that_move_A": [["Co", 2.64]], "Co_at_the_top": {"height_A": -1.14, "neighbours_A": {"C": [2.33, 2.54, 2.76, 2.86], "Ru": [2.35, 2.4, 2.48, 2.8, 2.86]}, "next_atom_beyond_those_A": 2.94, "Voronoi_volume_A3": 16.2, "Bader_charge_e": 0.45, "moment_muB": 1.98}, "top_over_its_two_ends_eV": {"r²SCAN+rVV10": [1.11, 1.16]}, "top_over_the_lowest_form_eV": {"r²SCAN+rVV10": 1.36}}, {"hop": 2, "between_forms": ["one that isn't listed", "one that isn't listed"], "atoms_that_move_A": [["Ru", 2.64]], "Ru_at_the_top": {"height_A": -1.08, "neighbours_A": {"C": [2.4, 2.49, 2.69], "Ru": [2.41, 2.45, 2.87, 2.91], "Co": [2.48]}, "next_atom_beyond_those_A": 3.06, "Voronoi_volume_A3": 16.8, "Bader_charge_e": 0.2, "moment_muB": 1.34}, "top_over_the_lowest_form_eV": {"r²SCAN+rVV10": 1.94}}, {"hop": 3, "between_forms": ["E", "G"], "atoms_that_move_A": [["Ru", 2.65]], "Ru_at_the_top": {"height_A": -1.07, "neighbours_A": {"C": [2.25, 2.28], "Co": [2.42], "Ru": [2.44, 2.47]}, "next_atom_beyond_those_A": 2.74, "Voronoi_volume_A3": 16.2, "Bader_charge_e": 0.21, "moment_muB": 1.07}, "top_over_its_two_ends_eV": {"r²SCAN+rVV10": [1.73, 1.71]}, "top_over_the_lowest_form_eV": {"r²SCAN+rVV10": 1.97}}], "lowest_route_along_[2-1-10]": {"hops_in_a_repeat": 14, "repeat_A": {"[2-1-10]": 9.44, "[01-10]": 2.34}, "highest_hop": 3, "migration_barrier_eV": {"r²SCAN+rVV10": 1.97, "rev-vdW-DF2": 1.82, "RPBE+D4": 1.84}}, "lowest_route_along_[01-10]": {"hops_in_a_repeat": 14, "repeat_A": {"[2-1-10]": 9.44, "[01-10]": 2.34}, "highest_hop": 3, "migration_barrier_eV": {"r²SCAN+rVV10": 1.97, "rev-vdW-DF2": 1.82, "RPBE+D4": 1.84}}}, {"defect": "Co as an interstitial, or on a site beside an interstitial Ru atom", "searched": {"PET-OMAT": {"starts": 167, "forms": 65, "paths": 200}, "r²SCAN+rVV10": {"forms": 4, "paths": 3, "further_tops_looked_at": 13}}, "forms": [{"form": "A", "Co": {"height_A": 0.28, "neighbours_A": {"C": [1.95, 1.98, 2.0, 2.16, 2.19, 2.28], "Ru": [2.13, 2.42]}, "next_atom_beyond_those_A": 2.6, "Voronoi_volume_A3": 10.3, "from_the_nearest_Ru_site_A": 1.77, "Bader_charge_e": 0.35, "moment_muB": -0.0}, "over_the_lowest_form_eV": {"r²SCAN+rVV10": 0.0}}, {"form": "B", "Co": {"height_A": 0.27, "neighbours_A": {"C": [1.97, 1.98, 2.01, 2.05, 2.18, 2.21], "Ru": [2.15, 2.36]}, "next_atom_beyond_those_A": 2.71, "Voronoi_volume_A3": 10.1, "from_the_nearest_Ru_site_A": 1.85, "Bader_charge_e": 0.34, "moment_muB": 0.0}, "over_the_lowest_form_eV": {"r²SCAN+rVV10": 0.08}}, {"form": "C", "Co": {"height_A": 0.28, "neighbours_A": {"C": [1.98, 2.0, 2.03, 2.03, 2.07, 2.11], "Ru": [2.25, 2.27]}, "next_atom_beyond_those_A": 2.7, "Voronoi_volume_A3": 9.9, "from_the_nearest_Ru_site_A": 1.97, "Bader_charge_e": 0.36, "moment_muB": 0.42}, "over_the_lowest_form_eV": {"r²SCAN+rVV10": 0.56}}], "lowest_form_over_the_lowest_state_of_Co_here_eV": {"r²SCAN+rVV10": 2.5, "rev-vdW-DF2": 2.18, "RPBE+D4": 2.54}, "main_hops": [{"hop": 1, "between_forms": ["B", "C"], "atoms_that_move_A": [["Co", 3.08]], "Co_at_the_top": {"height_A": 0.16, "neighbours_A": {"C": [1.89, 2.0, 2.06, 2.28], "Ru": [2.19, 2.23]}, "next_atom_beyond_those_A": 2.46, "Voronoi_volume_A3": 10.5, "Bader_charge_e": 0.33, "moment_muB": 0.77}, "top_over_its_two_ends_eV": {"r²SCAN+rVV10": [1.01, 0.53]}, "top_over_the_lowest_form_eV": {"r²SCAN+rVV10": 1.09}}], "lowest_route_along_[2-1-10]": {"hops_in_a_repeat": 5, "repeat_A": {"[2-1-10]": 9.44, "[01-10]": 2.34}, "highest_hop": 1, "migration_barrier_eV": {"r²SCAN+rVV10": 1.09, "rev-vdW-DF2": 1.06}}, "lowest_route_along_[01-10]": {"hops_in_a_repeat": 5, "repeat_A": {"[2-1-10]": 9.44, "[01-10]": 2.34}, "highest_hop": 1, "migration_barrier_eV": {"r²SCAN+rVV10": 1.09, "rev-vdW-DF2": 1.06}}}], "result": {"in the perfect crystal": {"carried_in_r²SCAN+rVV10_by": "Co in place of Ru, with one Ru vacancy", "activation_energy_eV": {"r²SCAN+rVV10": 5.03, "rev-vdW-DF2": 4.9, "RPBE+D4": 5.32}}, "along [2-1-10]": {"carried_in_r²SCAN+rVV10_by": "Co in place of Ru, with one Ru vacancy", "activation_energy_eV": {"r²SCAN+rVV10": 3.11, "rev-vdW-DF2": 2.97}}, "along [01-10]": {"carried_in_r²SCAN+rVV10_by": "Co in place of Ru, with one Ru vacancy", "activation_energy_eV": {"r²SCAN+rVV10": 3.11, "rev-vdW-DF2": 2.97}}, "segregation_energy_eV_negative_if_bound": {"r²SCAN+rVV10": -0.57, "rev-vdW-DF2": -0.36, "RPBE+D4": -0.36}, "easiest_top_over_the_lowest_state_in_the_perfect_crystal_eV": {"r²SCAN+rVV10": 2.54, "rev-vdW-DF2": 2.61}, "easiest_direction_less_the_perfect_crystal_eV": {"r²SCAN+rVV10": -1.92, "rev-vdW-DF2": -1.93}, "agreement": "The methods agree on the sign. In r²SCAN+rVV10 and rev-vdW-DF2 the activation energy is lower along the interface. They span 0.01 eV, or 1% of the largest.", "with_the_segregation_energy_counted": {"about": "That difference plus the segregation energy is the change in the activation energy of the flux of Co, while it's dilute and in equilibrium with the perfect crystal. A strongly bound one soon fills its sites, and then gains less.", "easiest_direction_less_the_perfect_crystal_eV": {"r²SCAN+rVV10": -2.48, "rev-vdW-DF2": -2.29}, "agreement": "The methods agree on the sign. In r²SCAN+rVV10 and rev-vdW-DF2 that flux has a lower activation energy along the interface. They span 0.19 eV, or 8% of the largest."}, "log10_rates": {"about": "The common logarithm of (kT/h) exp(−E/kT), per second, with that activation energy as E. The prefactor is assumed, and entropies and correlation are left out, so it may be off by a few powers of ten.", "at_100_C": {"easiest direction": {"r²SCAN+rVV10": -29.1, "rev-vdW-DF2": -27.2, "spread": 1.9}, "perfect crystal": {"r²SCAN+rVV10": -55.0, "rev-vdW-DF2": -53.3, "RPBE+D4": -59.0, "spread": 5.7}}, "at_400_C": {"easiest direction": {"r²SCAN+rVV10": -10.1, "rev-vdW-DF2": -9.1, "spread": 1.0}, "perfect crystal": {"r²SCAN+rVV10": -24.5, "rev-vdW-DF2": -23.5, "RPBE+D4": -26.7, "spread": 3.2}}}}, "structures": {"of": "Co in place of Ru, with one Ru vacancy, at the interface, relaxed in r²SCAN+rVV10", "cell_A": [[9.4387, 2.3355, 0.0], [-6.7419, 7.0064, 0.0], [-5.3935, 1.557, 21.6788]], "interface_at_z_A": 10.84, "symbols": "C C C C C C C C C C C C C C C C C C C C C C C C C C C C C C C C Ru Ru Ru Ru Ru Ru Ru Ru Ru Ru Ru Ru Ru C C C C C C C C C C C C C C C C C C C C C C C C C C C C C C C C Ru Ru Ru Ru Ru Ru Ru Ru Ru Ru Ru Ru Ru Ru Ru Ru Ru Ru Ru Ru Ru Ru Ru Ru Ru Ru Ru Ru Ru Ru Ru Ru Ru Ru Ru Ru Ru Ru Ru Ru Ru Ru Ru Ru Ru Ru Ru Ru Ru Ru Ru Ru Ru Ru Ru Ru Ru Ru Ru Ru Ru Ru Ru Ru Ru Ru Ru Ru Ru Ru Ru Ru Ru Ru Ru Ru Co", "lowest_form_A": [[-4.4, 7.6, 15.32], [-3.39, 8.57, 15.37], [-2.72, 5.85, 15.49], [-1.71, 6.82, 15.56], [-2.05, 8.18, 15.49], [-1.03, 9.15, 15.47], [-1.03, 4.09, 15.49], [-0.02, 5.06, 15.56], [-0.36, 6.43, 15.62], [0.66, 7.4, 15.56], [0.32, 8.76, 15.49], [-8.11, 7.4, 15.37], [0.65, 2.34, 15.32], [1.66, 3.31, 15.37], [1.33, 4.67, 15.49], [2.34, 5.65, 15.47], [2.0, 7.01, 15.49], [-6.42, 5.65, 15.37], [-6.76, 7.01, 15.32], [-5.75, 7.98, 15.28], [3.01, 2.92, 15.36], [4.02, 3.9, 15.39], [3.69, 5.26, 15.4], [-4.74, 3.9, 15.39], [-5.08, 5.26, 15.36], [-4.07, 6.24, 15.37], [5.37, 3.51, 15.4], [-3.05, 2.14, 15.39], [-3.39, 3.51, 15.4], [-2.38, 4.48, 15.47], [-1.71, 1.75, 15.36], [-0.7, 2.73, 15.37], [3.69, 4.09, 18.67], [-7.1, 4.09, 18.67], [-8.45, 6.44, 18.67], [-3.05, 1.76, 18.67], [-4.41, 4.09, 18.67], [-5.76, 6.43, 18.68], [-7.1, 8.77, 18.68], [-1.71, 4.09, 18.67], [-3.06, 6.42, 18.67], [-4.4, 8.76, 18.68], [1.0, 4.09, 18.67], [-0.36, 6.43, 18.65], [-1.71, 8.77, 18.67], [-4.38, 7.58, 11.82], [-3.03, 7.2, 12.11], [-2.69, 5.84, 12.22], [-1.36, 5.45, 12.44], [-2.03, 8.16, 12.13], [-0.69, 7.78, 12.3], [-1.01, 4.1, 12.33], [0.33, 3.72, 12.24], [-0.35, 6.43, 12.47], [1.0, 6.06, 12.4], [0.32, 8.75, 12.14], [-7.78, 6.04, 12.14], [0.66, 2.38, 11.89], [-4.73, 8.97, 11.83], [1.33, 4.7, 12.25], [2.66, 4.31, 11.94], [2.0, 7.03, 12.24], [-6.11, 4.3, 11.97], [-6.78, 7.01, 11.84], [-5.41, 6.62, 11.82], [3.02, 2.93, 11.85], [-2.37, 9.52, 11.9], [3.68, 5.27, 11.9], [-4.4, 2.54, 11.8], [-5.08, 5.26, 11.85], [-3.7, 4.88, 11.96], [5.38, 3.5, 11.85], [-9.46, 7.77, 11.88], [-3.37, 3.52, 11.93], [-2.02, 3.14, 12.03], [-1.7, 1.78, 11.88], [-7.09, 8.39, 11.86], [2.34, 4.87, 20.72], [0.99, 7.21, 20.71], [-9.79, 7.21, 20.71], [-4.4, 2.54, 20.72], [-5.75, 4.87, 20.71], [-7.1, 7.21, 20.72], [-1.71, 2.54, 20.72], [-3.05, 4.87, 20.72], [-4.4, 7.21, 20.71], [-5.74, 9.54, 20.71], [-0.36, 4.88, 20.71], [-1.7, 7.21, 20.71], [-3.05, 9.54, 20.71], [-0.35, 0.21, 1.17], [-1.7, 2.54, 1.17], [-3.05, 4.88, 1.17], [-4.39, 7.21, 1.17], [1.0, 2.54, 1.17], [-0.35, 4.88, 1.17], [-1.7, 7.21, 1.16], [3.7, 2.54, 1.17], [2.35, 4.88, 1.16], [1.0, 7.21, 1.18], [6.39, 2.54, 1.17], [5.04, 4.88, 1.16], [3.69, 7.21, 1.17], [7.74, 3.32, 3.31], [-3.04, 3.32, 3.31], [-4.39, 5.66, 3.3], [1.0, 0.99, 3.3], [-0.35, 3.32, 3.3], [-1.69, 5.66, 3.32], [-3.04, 8.0, 3.3], [2.35, 3.33, 3.3], [1.0, 5.66, 3.3], [-0.35, 8.0, 3.31], [5.05, 3.33, 3.3], [3.7, 5.66, 3.32], [2.35, 8.0, 3.3], [-7.09, 7.21, 5.44], [-1.7, 2.54, 5.44], [-3.04, 4.88, 5.44], [-4.38, 7.22, 5.44], [1.01, 2.55, 5.43], [-0.34, 4.89, 5.44], [-1.69, 7.22, 5.43], [3.7, 2.56, 5.44], [2.35, 4.89, 5.44], [1.0, 7.22, 5.45], [6.4, 2.54, 5.44], [5.05, 4.89, 5.45], [3.7, 7.22, 5.44], [-1.68, 0.98, 7.58], [-3.02, 3.33, 7.56], [-4.38, 5.67, 7.56], [-5.72, 8.0, 7.54], [-0.36, 3.34, 7.54], [-1.68, 5.67, 7.56], [-3.03, 8.02, 7.56], [2.33, 3.33, 7.57], [1.01, 5.7, 7.57], [-0.3, 7.98, 7.59], [5.05, 3.32, 7.56], [3.7, 5.68, 7.57], [2.33, 7.96, 7.59], [-7.05, 7.18, 9.59], [-1.69, 2.56, 9.64], [-3.06, 4.89, 9.62], [-4.34, 7.25, 9.59], [0.96, 2.55, 9.6], [-1.67, 7.24, 9.59], [3.71, 2.58, 9.63], [2.36, 4.86, 9.63], [-0.32, 9.58, 9.62], [5.07, 4.88, 9.58], [-5.69, 4.89, 9.64], [-0.3, 4.89, 9.5]], "top_of_the_easiest_route_A": [[-4.4, 7.6, 15.32], [-3.39, 8.57, 15.37], [-2.72, 5.85, 15.49], [-1.71, 6.82, 15.56], [-2.05, 8.18, 15.49], [-1.03, 9.15, 15.47], [-1.03, 4.09, 15.49], [-0.02, 5.06, 15.56], [-0.36, 6.43, 15.62], [0.66, 7.4, 15.56], [0.32, 8.76, 15.49], [-8.11, 7.4, 15.37], [0.65, 2.34, 15.32], [1.66, 3.31, 15.37], [1.33, 4.67, 15.49], [2.34, 5.65, 15.47], [2.0, 7.01, 15.49], [-6.42, 5.65, 15.37], [-6.76, 7.01, 15.32], [-5.75, 7.98, 15.28], [3.01, 2.92, 15.36], [4.02, 3.9, 15.39], [3.69, 5.26, 15.4], [-4.74, 3.9, 15.39], [-5.08, 5.26, 15.36], [-4.07, 6.24, 15.37], [5.37, 3.51, 15.4], [-3.05, 2.14, 15.39], [-3.39, 3.51, 15.4], [-2.38, 4.48, 15.47], [-1.71, 1.75, 15.36], [-0.7, 2.73, 15.37], [3.69, 4.09, 18.67], [-7.1, 4.09, 18.67], [-8.45, 6.44, 18.67], [-3.05, 1.76, 18.67], [-4.41, 4.09, 18.67], [-5.76, 6.43, 18.68], [-7.1, 8.77, 18.68], [-1.71, 4.09, 18.67], [-3.06, 6.42, 18.67], [-4.4, 8.76, 18.68], [1.0, 4.09, 18.67], [-0.36, 6.43, 18.65], [-1.71, 8.77, 18.67], [-4.4, 7.57, 11.83], [-3.05, 7.19, 12.1], [-2.72, 5.83, 12.27], [-1.37, 5.45, 12.43], [-2.04, 8.15, 12.11], [-0.7, 7.78, 12.34], [-1.04, 4.09, 12.26], [0.3, 3.71, 12.08], [-0.37, 6.42, 12.5], [0.98, 6.04, 12.39], [0.3, 8.75, 12.22], [-7.8, 6.03, 12.18], [0.64, 2.35, 11.8], [-4.75, 8.94, 11.77], [1.31, 4.68, 12.16], [2.65, 4.3, 11.89], [1.98, 7.01, 12.22], [-6.12, 4.29, 11.96], [-6.79, 7.0, 11.88], [-5.43, 6.61, 11.86], [3.01, 2.91, 11.79], [-2.38, 9.51, 11.86], [3.67, 5.26, 11.91], [-4.41, 2.54, 11.89], [-5.08, 5.24, 11.91], [-3.72, 4.87, 12.06], [5.37, 3.5, 11.88], [-9.47, 7.76, 11.94], [-3.38, 3.51, 12.07], [-2.05, 3.12, 12.14], [-1.72, 1.77, 11.9], [-7.12, 8.36, 11.8], [2.34, 4.87, 20.71], [0.99, 7.2, 20.71], [-9.8, 7.2, 20.71], [-4.4, 2.53, 20.72], [-5.75, 4.86, 20.71], [-7.1, 7.2, 20.72], [-1.7, 2.53, 20.72], [-3.05, 4.87, 20.72], [-4.4, 7.2, 20.72], [-5.75, 9.54, 20.71], [-0.35, 4.87, 20.71], [-1.7, 7.2, 20.71], [-3.05, 9.54, 20.72], [-0.35, 0.19, 1.17], [-1.7, 2.53, 1.18], [-3.05, 4.86, 1.17], [-4.39, 7.2, 1.17], [1.0, 2.52, 1.17], [-0.36, 4.86, 1.17], [-1.7, 7.2, 1.17], [3.7, 2.53, 1.17], [2.35, 4.86, 1.17], [1.0, 7.2, 1.16], [6.39, 2.53, 1.18], [5.04, 4.86, 1.16], [3.7, 7.2, 1.17], [7.74, 3.3, 3.3], [-3.05, 3.3, 3.32], [-4.39, 5.63, 3.31], [1.01, 0.96, 3.31], [-0.35, 3.3, 3.3], [-1.7, 5.63, 3.32], [-3.04, 7.97, 3.32], [2.35, 3.3, 3.3], [1.0, 5.63, 3.3], [-0.35, 7.97, 3.31], [5.05, 3.3, 3.32], [3.7, 5.63, 3.3], [2.35, 7.96, 3.3], [-7.06, 7.17, 5.39], [-1.7, 2.52, 5.43], [-3.04, 4.84, 5.45], [-4.38, 7.18, 5.44], [1.0, 2.52, 5.43], [-0.35, 4.84, 5.44], [-1.68, 7.19, 5.45], [3.71, 2.52, 5.45], [2.35, 4.85, 5.44], [1.0, 7.19, 5.43], [6.4, 2.51, 5.44], [5.05, 4.84, 5.46], [3.7, 7.18, 5.44], [-1.66, 0.94, 7.45], [-3.01, 3.25, 7.61], [-4.4, 5.62, 7.57], [-5.75, 7.93, 7.54], [-0.39, 3.27, 7.55], [-1.69, 5.61, 7.6], [-3.03, 7.97, 7.57], [2.35, 3.3, 7.54], [0.99, 5.62, 7.56], [-0.35, 8.0, 7.59], [5.1, 3.26, 7.61], [3.68, 5.64, 7.58], [2.34, 7.97, 7.57], [-2.33, 1.32, 9.77], [-3.05, 4.86, 9.63], [-4.37, 7.18, 9.59], [0.94, 2.47, 9.57], [-0.36, 4.82, 9.6], [-1.7, 7.19, 9.61], [3.65, 2.52, 9.64], [2.31, 4.84, 9.6], [0.97, 7.17, 9.57], [4.97, 4.87, 9.65], [-5.74, 4.82, 9.68], [-6.99, 7.1, 9.62]]}, "notes_on_the_results": {"doubts": ["For Co on a site, at the interface: in RPBE+D4, the program warns that its dispersion energy in the cell without the defect may not compare with other structures'.", "For Co on a site, at the interface: in RPBE+D4, the program warns that its dispersion energy at its lowest form may not compare with other structures'.", "For Co in place of Ru, with one Ru vacancy, at the interface: in RPBE+D4, the program warns that its dispersion energy in the cell without the defect may not compare with other structures'.", "For Co in place of Ru, with one Ru vacancy, at the interface: in RPBE+D4, the program warns that its dispersion energy at its lowest form may not compare with other structures'.", "For Co in place of Ru, with one Ru vacancy, at the interface: in RPBE+D4, the program warns that its dispersion energy at its highest point along [2-1-10] may not compare with other structures'.", "For Co in place of Ru, with one Ru vacancy, at the interface: in RPBE+D4, the program warns that its dispersion energy at its highest point along [01-10] may not compare with other structures'.", "For Co as an interstitial, or on a site beside an interstitial Ru atom, at the interface: in RPBE+D4, the program warns that its dispersion energy in the cell without the defect may not compare with other structures'.", "For Co as an interstitial, or on a site beside an interstitial Ru atom, at the interface: in RPBE+D4, the program warns that its dispersion energy at its lowest form may not compare with other structures'.", "For Co as an interstitial, or on a site beside an interstitial Ru atom, at the interface: in RPBE+D4, the point that the search took for its top along [2-1-10] lies under its lowest form or another point of that route, so no barrier is given, nor any value that this route might decide.", "For Co as an interstitial, or on a site beside an interstitial Ru atom, at the interface: in RPBE+D4, the program warns that its dispersion energy at its highest point along [2-1-10] may not compare with other structures'.", "For Co as an interstitial, or on a site beside an interstitial Ru atom, at the interface: in RPBE+D4, the point that the search took for its top along [01-10] lies under its lowest form or another point of that route, so no barrier is given, nor any value that this route might decide.", "For Co as an interstitial, or on a site beside an interstitial Ru atom, at the interface: in RPBE+D4, the program warns that its dispersion energy at its highest point along [01-10] may not compare with other structures'."]}, "run_times": ["r²SCAN+rVV10 stresses of the perfect crystal, for its lattice, in the DFT code (2 atoms): 25 s on 16 vCPUs (AMD EPYC).", "search for forms and paths on the learned potential PET-OMAT, 23 runs (95 to 156 atoms): 2 to 1,982 s each on 8 vCPUs (AMD EPYC, Intel Xeon).", "search for forms and paths on the learned potential PET-OMAT, 2 runs (154 to 156 atoms): 1,262 to 1,466 s each on 16 vCPUs (AMD EPYC, Intel Xeon).", "force constants on the learned potential PET-OMAT, from which DFT's optimiser starts, 21 runs (154 to 156 atoms): 33 to 177 s each on 8 vCPUs (AMD EPYC, Intel Xeon).", "r²SCAN+rVV10 relaxations of forms, paths and saddles in the DFT code, 26 runs (154 to 156 atoms): 20 to 407 s each on one H100.", "r²SCAN+rVV10 single point, with a search for lower electronic states, in the DFT code, 23 runs (95 to 156 atoms): 27 to 109 s each on one H100.", "rev-vdW-DF2 stresses of the perfect crystal, for its lattice, in the DFT code (2 atoms): 16 s on 16 vCPUs (AMD EPYC).", "rev-vdW-DF2 single point, with a search for lower electronic states, in the DFT code, 13 runs (95 to 156 atoms): 21 to 50 s each on one H100.", "RPBE+D4 stresses of the perfect crystal, for its lattice, in the DFT code (2 atoms): 14 s on 16 vCPUs (AMD EPYC).", "RPBE+D4 single point, with a search for lower electronic states, in the DFT code, 12 runs (95 to 156 atoms): 20 to 33 s each on one H100.", "RPBE+D4 single point, with a search for lower electronic states, in the DFT code (155 atoms): 35 s on one H200.", "r²SCAN+rVV10 relaxations of forms, paths and saddles in the DFT code, 13 runs (95 to 96 atoms): 493 to 2,642 s each on 8 vCPUs (AMD EPYC 9755).", "r²SCAN+rVV10 single point, with a search for lower electronic states, in the DFT code (96 atoms): 1,177 s on 8 vCPUs (AMD EPYC 9755).", "rev-vdW-DF2 single point, with a search for lower electronic states, in the DFT code (96 atoms): 323 s on 8 vCPUs (AMD EPYC).", "RPBE+D4 single point, with a search for lower electronic states, in the DFT code (96 atoms): 285 s on 8 vCPUs (AMD EPYC)."]}